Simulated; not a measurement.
{"material": "amorphous Hf₅₈La₃₅Y₇ oxide", "family": "amorphous high-κ oxides", "design": {"base": "Hf", "second": "La", "second_percent": 35, "third": "Y", "third_percent": 7, "fourth": null, "fourth_percent": 0, "nitrogen": 0}, "nominal_atomic_percent": {"Hf": 20.79, "La": 12.54, "O": 64.16, "Y": 2.51}, "method": "One cell of this glass, which learned potentials quenched from the melt and DFT then relaxed. One cell's values scatter about the glass's. Springs kept the hot anions from pairing. So fast a quench leaves more disorder than a real glass has, and the composition may really crystallise or unmix. VASP then calculated the cells in r²SCAN+rVV10 at one k-point, without spin. A cell counts as relaxed if no force is over 0.15 eV/Å. A learned potential proposes how the ions follow a strain or a field, and directions in which it slides are pinned. That can leave one cell's modulus a fifth too high. The moduli are Voigt's averages, an upper bound. Neighbours are counted within 1.32 times the cation's usual distance to its three nearest anions, and their means are over the cations. The mean bond length averages each kind of bond's median. The formation energy is from the elements' crystals and molecules, whose runs had their own cutoff and k-meshes, with no correction. The electrons' responses are plain r²SCAN's. The spectrum is of independent electrons on a finer mesh, with the empty bands raised by HSE06's shift. Tauc's line is fitted where α is 30,000 to 200,000 per cm, and no gap is given where it ends well below the cells' lowest transitions. The index is at 633 nm, from ε∞ in a finite field, with that spectrum's dispersion.", "check_against_measurements": {"summary": "Against measurements on dense films and bulk glasses of oxides and oxynitrides, this method's mean error, and its root-mean-square error in a change, were: density 1% low and 5% (45 cases); Young's modulus 18% low and 21% (29 cases); index 1% high and 3% (34 cases); dielectric constant κ 3% low and 37% (76 cases); Tauc gap 13% low and 23% (31 cases, and 1 with no value). Over amorphous materials of all sorts, they were 1% high and 2% for 50 bond lengths, and 1% high and 13% for 53 coordination numbers. No formation energy or thermal conductivity was compared.", "properties": {"density": {"bar": "met", "least_change_taken_as_resolved": "12%"}, "Young's modulus": {"bar": "missed, with an error in a change of 21% (23% among films), against a bar of 11% and 64% for predicting no change", "least_change_taken_as_resolved": "26%"}, "refractive index": {"bar": "missed, with an error in a change of 4.1% among films, against a bar of 3.5% and 19% for predicting no change", "least_change_taken_as_resolved": "7%"}, "dielectric constant κ": {"bar": "missed, with an error in a change of 37% (45% among films), against a bar of 15% and 90% for predicting no change", "least_change_taken_as_resolved": "57%"}, "Tauc gap": {"bar": "missed, with an error in a change of 23%, against a bar of 9% and 39% for predicting no change", "least_change_taken_as_resolved": "26%"}, "mean bond length": {"bar": "missed, with an error in a change of 2.7% among films, against a bar of 2% and 22% for predicting no change", "least_change_taken_as_resolved": "4%"}, "mean coordination number": {"bar": "missed, with an error in a change of 13% (15% among films), against a bar of 10% and 69% for predicting no change", "least_change_taken_as_resolved": "17%"}}}, "known_limit": "In the comparison with measurements, five of nine films with much La or Zr had a calculated κ of 1.6 to 1.8 times the measured one, though two of LaLuO₃ had a third too little. So a rise in κ that comes from adding either may not be real.", "atoms_in_the_cell": {"Hf": 20, "La": 13, "O": 64, "Y": 3}, "density_g_per_cm3": 8.033, "youngs_modulus_gpa": 110.803, "mean_coordination": 6.583, "mean_bond_length_angstrom": 2.283, "formation_energy_ev_per_atom": -3.783, "bulk_modulus_gpa": 106.612, "shear_modulus_gpa": 41.756, "failures": [], "structure_from_the_learned_potential": {"cubic_cell_side_angstrom": 11.158, "positions_angstrom": {"Hf": [[11.009, 6.083, 1.915], [1.779, 4.998, 5.261], [6.37, 10.673, 2.662], [3.083, 3.047, 8.253], [8.766, 4.773, 10.104], [2.787, 8.365, 7.132], [5.101, 9.019, 0.567], [6.307, 4.478, 1.278], [7.165, 2.653, 4.98], [0.816, 1.778, 4.747], [9.515, 4.846, 5.205], [8.908, 7.134, 7.438], [8.404, 0.343, 10.8], [2.78, 10.51, 2.571], [5.759, 8.34, 5.812], [2.343, 4.394, 0.716], [10.214, 10.64, 2.102], [6.12, 3.067, 9.503], [4.369, 1.158, 0.289], [1.728, 0.182, 7.693]], "La": [[3.658, 7.048, 3.086], [9.507, 3.008, 2.216], [4.477, 0.301, 5.724], [0.232, 8.327, 4.759], [4.62, 6.433, 9.46], [9.794, 2.546, 7.753], [1.659, 8.653, 11.045], [0.725, 1.338, 10.859], [8.514, 7.926, 11.112], [4.127, 2.963, 3.4], [0.74, 5.771, 8.689], [8.418, 10.728, 5.592], [7.899, 7.35, 3.339]], "O": [[8.159, 0.087, 1.911], [9.787, 5.953, 0.297], [10.27, 7.95, 2.13], [4.482, 7.1, 7.123], [4.928, 4.068, 8.124], [10.487, 7.68, 9.01], [8.116, 6.511, 9.258], [6.563, 3.505, 3.041], [4.08, 4.784, 1.761], [2.422, 0.507, 4.206], [5.557, 2.702, 0.381], [6.228, 10.148, 6.784], [1.512, 6.319, 0.71], [3.872, 9.03, 5.435], [9.841, 9.875, 3.92], [5.21, 2.927, 5.491], [9.896, 9.895, 0.137], [2.203, 4.471, 7.209], [4.557, 0.76, 2.391], [9.571, 5.262, 3.183], [3.397, 10.347, 0.395], [10.498, 3.969, 9.566], [3.858, 7.491, 0.567], [5.56, 8.581, 9.831], [0.13, 0.905, 6.464], [1.423, 1.978, 8.776], [9.819, 0.827, 9.341], [2.737, 2.302, 0.832], [8.025, 9.886, 9.57], [7.052, 1.236, 9.575], [1.997, 3.266, 4.074], [7.033, 7.149, 6.792], [6.867, 9.354, 4.28], [1.087, 6.151, 3.693], [9.931, 1.26, 0.765], [9.1, 2.894, 4.454], [1.115, 10.504, 9.468], [2.02, 8.772, 3.098], [5.971, 10.961, 0.311], [6.562, 0.781, 4.267], [1.038, 10.686, 1.465], [0.075, 3.737, 5.576], [3.686, 5.197, 4.71], [8.044, 3.644, 0.468], [9.319, 9.085, 6.951], [4.576, 9.392, 2.617], [2.657, 4.425, 9.915], [7.915, 1.615, 6.548], [5.728, 6.877, 4.395], [1.137, 9.566, 6.803], [0.509, 3.996, 1.437], [1.567, 6.899, 6.294], [7.86, 3.626, 8.693], [2.459, 7.607, 9.029], [10.881, 1.167, 3.261], [6.89, 8.866, 1.559], [4.374, 1.652, 9.393], [3.533, 10.315, 7.775], [2.922, 1.634, 6.744], [9.922, 5.364, 7.237], [7.542, 4.596, 5.646], [9.441, 6.931, 5.265], [7.094, 6.244, 1.511], [6.082, 4.926, 10.409]], "Y": [[10.231, 9.825, 8.782], [5.986, 10.53, 8.905], [5.446, 5.203, 6.107]]}}, "structure_relaxed_by_dft": {"cubic_cell_side_angstrom": 11.128, "positions_angstrom": {"Hf": [[10.992, 6.053, 1.907], [1.789, 4.987, 5.247], [6.35, 10.64, 2.653], [3.078, 3.056, 8.217], [8.74, 4.739, 10.082], [2.77, 8.34, 7.125], [5.096, 8.985, 0.564], [6.272, 4.465, 1.285], [7.153, 2.649, 4.973], [0.795, 1.781, 4.735], [9.509, 4.827, 5.208], [8.883, 7.118, 7.429], [8.349, 0.338, 10.779], [2.769, 10.501, 2.553], [5.737, 8.317, 5.788], [2.343, 4.382, 0.727], [10.187, 10.625, 2.086], [6.103, 3.056, 9.489], [4.34, 1.15, 0.276], [1.726, 0.19, 7.671]], "La": [[3.653, 7.03, 3.067], [9.438, 3.008, 2.217], [4.458, 0.293, 5.681], [0.252, 8.309, 4.741], [4.599, 6.422, 9.448], [9.79, 2.55, 7.718], [1.587, 8.673, 11.054], [0.686, 1.421, 10.817], [8.522, 7.896, 11.079], [4.12, 2.951, 3.393], [0.735, 5.756, 8.716], [8.405, 10.711, 5.568], [7.887, 7.324, 3.35]], "O": [[8.141, 0.074, 1.903], [9.786, 5.901, 0.284], [10.261, 7.927, 2.07], [4.468, 7.098, 7.107], [4.916, 4.068, 8.105], [10.442, 7.678, 9.004], [8.084, 6.483, 9.237], [6.608, 3.47, 3.029], [4.092, 4.761, 1.762], [2.377, 0.49, 4.206], [5.533, 2.68, 0.399], [6.202, 10.116, 6.746], [1.523, 6.304, 0.699], [3.846, 8.995, 5.399], [9.817, 9.827, 3.893], [5.205, 2.922, 5.488], [9.906, 9.878, 0.113], [2.193, 4.492, 7.204], [4.523, 0.758, 2.396], [9.569, 5.248, 3.19], [3.395, 10.3, 0.396], [10.481, 3.912, 9.572], [3.917, 7.412, 0.587], [5.538, 8.559, 9.792], [0.103, 0.883, 6.439], [1.406, 1.991, 8.721], [9.763, 0.846, 9.319], [2.729, 2.301, 0.84], [7.993, 9.854, 9.558], [7.009, 1.222, 9.548], [1.993, 3.261, 4.053], [7.015, 7.11, 6.755], [6.848, 9.329, 4.26], [1.109, 6.139, 3.678], [9.877, 1.27, 0.766], [9.112, 2.866, 4.488], [1.111, 10.511, 9.457], [1.995, 8.745, 3.007], [5.962, 10.939, 0.329], [6.545, 0.787, 4.25], [1.042, 10.716, 1.447], [0.097, 3.714, 5.588], [3.69, 5.182, 4.705], [7.993, 3.59, 0.44], [9.263, 9.07, 6.936], [4.574, 9.38, 2.604], [2.644, 4.391, 9.895], [7.891, 1.608, 6.544], [5.718, 6.86, 4.36], [1.12, 9.544, 6.798], [0.503, 3.972, 1.435], [1.563, 6.89, 6.274], [7.833, 3.61, 8.662], [2.43, 7.598, 9.023], [10.825, 1.163, 3.253], [6.893, 8.825, 1.544], [4.348, 1.65, 9.368], [3.529, 10.293, 7.754], [2.909, 1.647, 6.705], [9.898, 5.338, 7.248], [7.536, 4.596, 5.616], [9.459, 6.91, 5.267], [7.146, 6.196, 1.506], [6.059, 4.91, 10.395]], "Y": [[10.197, 9.833, 8.746], [5.942, 10.5, 8.862], [5.446, 5.195, 6.101]]}}, "run_times": ["melt and quench on the learned potential PET-MAD-S 1.6 (with VASP's single points, to correct its pressure), 6 runs (98 to 103 atoms): 11,601 to 18,518 s each on 4 vCPUs (AMD EPYC, Intel Xeon).", "r²SCAN+rVV10 relaxation in VASP, 6 runs (98 to 103 atoms): 521 to 3,084 s each on 16 vCPUs (AMD EPYC, Intel Xeon).", "r²SCAN response to a field in VASP, 4 runs (98 to 103 atoms): 2,465 to 4,354 s each on 16 vCPUs (AMD EPYC, Intel Xeon).", "r²SCAN+rVV10 force constants in VASP, 4 runs (98 to 103 atoms): 868 to 1,456 s each on 16 vCPUs (AMD EPYC, Intel Xeon).", "r²SCAN+rVV10 elastic constants in VASP, 6 runs (98 to 103 atoms): 1,735 to 5,189 s each on 16 vCPUs (AMD EPYC, Intel Xeon).", "HSE06 levels in VASP, 4 runs (98 to 103 atoms): 354 to 685 s each on 16 vCPUs (AMD EPYC, Intel Xeon).", "r²SCAN optical spectrum in VASP, 4 runs (98 to 103 atoms): 773 to 1,609 s each on 16 vCPUs (AMD EPYC, Intel Xeon).", "r²SCAN response to a field in VASP (again, by damped steps, as the Born charges had missed their sum rule) (103 atoms): 2,799 s on 16 vCPUs (Intel Xeon)."]}